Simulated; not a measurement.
{"material": "A free film of tetragonal (P4₂/nmc) ZrO2 with (110) faces, 6 layers of cations thick, at its crystal's own lattice, with 2 × (O replaced by 2 F) on each face of the cell", "series": ["A free film of tetragonal (P4₂/nmc) ZrO2 with (110) faces, 6 layers of cations thick, at its crystal's own lattice, with both faces ended alike. What changes is the ending.", "A free film of a compound in the phase tetragonal (P4₂/nmc) with (110) faces, 6 layers of cations thick, at its crystal's own lattice, with 2 × (O replaced by 2 F) on each face of the cell. What changes is the compound.", "A free film of ZrO2 with faces that come from the fluorite cube's {100}, 6 layers of cations thick, at its crystal's own lattice, with 2 × (O replaced by 2 F) on each face of the cell. What changes is the phase and its face.", "A free film of tetragonal (P4₂/nmc) ZrO2 with (110) faces, 6 layers of cations thick, at its crystal's own lattice, with n × (O replaced by 2 F) on each face of the cell. What changes is the number n.", "A free film of tetragonal (P4₂/nmc) ZrO2 with (110) faces, at its crystal's own lattice, with 2 × (O replaced by 2 F) on each face of the cell. What changes is the thickness."], "method": "Plane-wave PAW DFT in VASP 6.6.1, with static nuclei and a 600 eV cutoff, on a neutral periodic film of Zr12O20F8 with 14 Å of vacuum and a dipole correction. It was cut from the crystal's r²SCAN+rVV10 structure (indexed on a cell of 3.595, 3.595 and 5.204 Å at 90.0°, 90.0° and 90.0°), with a face of 5.084 × 5.204 Å at 90.0°. Energies are on a 2×2 k-mesh that is shifted off Γ. Levels are on a 2×2 one with Γ, which can miss a band's edge, and so are HSE06's energies, as differences from r²SCAN+rVV10's. One-shot HSE06 is HSE06's energy and levels on r²SCAN+rVV10's orbitals, without self-consistency. There is no vibrational energy, substrate or electrode. The learned potential PET-MAD, with an electrostatic term of ours, relaxed 586 arrangements of a face on 1 cut of the crystal, with the inside held, and then 44 whole films. It also relaxed 2 starts made from the forms that like films take at another thickness or strain, in a smaller cell or in a like compound. With steps from PET-MAD, r²SCAN+rVV10 relaxed 4 structures, and this is the lowest that keeps the phase. The others ended +0.03, +0.04 and -0.47 eV from it. No larger cell was searched, and no other phase unless this film or a like one fell into it. Every atom was free, with no symmetry. The other functionals' values are single points on that structure and on its crystal's. By our own marks, a film keeps its phase if at most a twentieth of its middle layers' bonds break, as few are new, and as vectors they lie within 0.3 Å of the crystal's on average, and keep 40% of the differences between their lengths. A bond that moves by over 1.2 Å counts as broken.", "known_errors": ["We have no measured energy for this sort of ending.", "The crystals' ionisation energies in HSE06, one-shot or self-consistent, against 9 from photoemission on oxides and GaN: 7% off on average (our mark is 10%), and 3 are too large in size; the changes between them are 71% off (mark 50%), and 24 of 27 go the right way. This missed our marks.", "A search with twice the effort, from another seed, found a lower form, by over 0.02 J/m², in 3 of 34 films with an ending or moved ions that keep their phase. The largest gain was 0.09 J/m², or 8% of their mean surface energy.", "The records give the forms so found, but a film with no such start may have missed as much.", "In PBEsol, Quantum ESPRESSO's energies for each area differ from VASP's by 1.1% on average, in 82 of our bare films.", "On average over the 319 of our bare ZrO2 films that had both, one-shot HSE06 differs from self-consistent HSE06 by 0.2% in the energy for each area, +0.05 eV (+0.6%) in the ionisation energy and +0.12 eV (+2.4%) in the gap."], "doubts": ["Some of these results are doubtful; see the notes after them."], "thickness_at_the_crystal's_density_nm": 1.53, "r²SCAN+rVV10_phase": "Of the 48 bonds that its middle has as cut, it has broken 0, and it has made 0 new. As vectors they lie 0.13 Å from the crystal's, and have 90% of the differences between their lengths. The coordination there is 6.6. So it keeps its phase. It is only metastable, as another film that was found lies 0.47 eV a cell (39 meV per cation) lower in r²SCAN+rVV10, at the same lattice. Of the 48 bonds that that one's middle has as cut, it has broken 8, and it has made 0 new. As vectors they lie 0.59 Å from the crystal's, and have 116% of the differences between their lengths. The coordination there is 6.8. So it has left its phase, as it was cut. Of the compound's crystals that we calculated, each turned and strained to fit, the nearest to its middle is monoclinic (P2₁/c), with the atoms a root-mean-square 0.03 Å off, and the next is antipolar orthorhombic (Pbca), at 0.34 Å.", "energies": {"about": "The film's energy over that of its crystal and the gases, for the area of its two faces, so it's their mean. The cell takes up 8 HF and gives off 4 H2O, as free molecules at 0 K.", "surface_energy_J_per_m2": {"r²SCAN+rVV10": -1.321, "r²SCAN": -1.47, "PBEsol": -1.233, "LDA": -1.383, "one-shot HSE06": -1.355, "HSE06": -1.357}, "the_compound's_usual_phase": "monoclinic (P2₁/c)", "the_film's_energy_over_that_phase's_crystal_and_the_gases_meV_per_cation": {"r²SCAN+rVV10": -302.7, "r²SCAN": -324.9, "PBEsol": -260.6, "LDA": -325.8, "one-shot HSE06": -276.4, "HSE06": -278.2}, "its_own_crystal's_part_of_that_meV_per_cation": {"r²SCAN+rVV10": 60.9, "r²SCAN": 79.8, "PBEsol": 78.7, "LDA": 54.7, "one-shot HSE06": 96.6, "HSE06": 95.3}, "coverage": "7.56 × (O replaced by 2 F) per nm²", "energy_of_the_change_from_the_bare_film_eV": {"for": "each (O replaced by 2 F)", "r²SCAN+rVV10": -2.855, "r²SCAN": -2.761, "PBEsol": -2.524, "LDA": -2.918, "one-shot HSE06": -2.593, "HSE06": -2.594, "methods_agree_on_the_sign": "yes"}}, "r²SCAN+rVV10_stress": {"about": "The film's stress beyond its crystal's, as the mean of its two faces. It's positive where a face would shrink, and x is along the cell's first axis.", "surface_stress_N_per_m": {"xx": -0.19, "yy": -2.97, "xy": 0.08}}, "levels_eV": {"the_top's_vacuum_over_the_bottom's": {"r²SCAN+rVV10": 0.12, "r²SCAN": 0.12, "PBEsol": 0.11, "LDA": 0.11, "HSE06": 0.12}, "about_the_edges": "Against the vacuum beside each face. The film's own edges are its last filled and first empty levels, wherever in the film they lie. The crystal's edges are those of the bulk, placed by the mean potential at the middle layers' cations, so they leave out surface states and confinement.", "the_film's_own_edges": {"r²SCAN+rVV10": {"top": {"ionisation_energy": 8.07, "electron_affinity": 3.45}, "bottom": {"ionisation_energy": 7.95, "electron_affinity": 3.33}, "gap": 4.61}, "one-shot HSE06": {"top": {"ionisation_energy": 8.82, "electron_affinity": 2.95}, "bottom": {"ionisation_energy": 8.7, "electron_affinity": 2.83}, "gap": 5.87}, "HSE06": {"top": {"ionisation_energy": 8.85, "electron_affinity": 3.09}, "bottom": {"ionisation_energy": 8.73, "electron_affinity": 2.97}, "gap": 5.76}}, "the_crystal's_edges": {"r²SCAN+rVV10": {"top": {"ionisation_energy": 8.3, "electron_affinity": 3.73}, "bottom": {"ionisation_energy": 8.18, "electron_affinity": 3.61}, "gap": 4.58}, "one-shot HSE06": {"top": {"ionisation_energy": 9.03, "electron_affinity": 3.23}, "bottom": {"ionisation_energy": 8.91, "electron_affinity": 3.11}, "gap": 5.79}, "HSE06": {"top": {"ionisation_energy": 9.08, "electron_affinity": 3.38}, "bottom": {"ionisation_energy": 8.95, "electron_affinity": 3.25}, "gap": 5.7}}, "change_in_the_crystal's_ionisation_energy_from_the_bare_film_as_the_faces'_mean": {"r²SCAN+rVV10": 0.15, "one-shot HSE06": 0.15, "HSE06": 0.17, "methods_agree_on_the_sign": "yes"}}, "r²SCAN+rVV10_structure": {"about": "Coordinations are Hoppe's effective ones, with their weighted bond lengths. An anion's charge is Bader's, with its hydrogens'. A face's anions are those down to 1.2 Å under its outer layer of cations.", "space_group_within_0.05_A": "P1", "its_cut_leaves_two_like_faces": true, "the_crystal": {"coordination": 6.7, "bond_A": 2.156, "bader_charge_e": 2.69, "anions": ["8 O on 4 cations at 2.23 Å, -1.34 e"]}, "layers_of_cations_from_the_top": {"coordination": [6.8, 6.5, 6.7, 6.4, 6.6, 6.9], "bond_A": [2.102, 2.144, 2.155, 2.141, 2.134, 2.098], "bader_charge_e": [2.79, 2.69, 2.69, 2.68, 2.68, 2.78]}, "spacings_between_them_A": [2.676, 2.496, 2.574, 2.477, 2.752], "their_changes_from_the_crystal's_percent": [5.3, -1.8, 1.3, -2.5, 8.3], "each_face's_anions_and_any_foreign_ones_inside": {"top": ["4 F on 2 cations at 2.12 Å, -0.75 e", "2 O on 3 cations at 2.12 Å, -1.33 e"], "bottom": ["4 F on 2 cations at 2.12 Å, -0.75 e"]}, "cell_A": [[5.084, 0.0, 0.0], [0.0, 5.204, 0.0], [0.0, 0.0, 29.3]], "fractional_positions": {"F": "0.3177 0.2051 0.7617; 0.8163 0.3386 0.7616; 0.2235 0.7255 0.7518; 0.7229 0.8188 0.7512; 0.2091 0.0595 0.2542; 0.3116 0.5593 0.2542; 0.7065 0.1728 0.2383; 0.8144 0.6727 0.2383", "Zr": "0.5168 0.4963 0.7225; 0.0182 0.0478 0.7224; 0.9950 0.5349 0.6313; 0.4993 0.0050 0.6310; 0.0150 0.0244 0.5460; 0.5030 0.5162 0.5459; 0.9968 0.4977 0.4582; 0.5216 0.9923 0.4580; 0.0358 0.9994 0.3736; 0.4857 0.4980 0.3735; 0.5449 0.8729 0.2796; 0.9758 0.3730 0.2796", "O": "0.1912 0.3652 0.6845; 0.6931 0.1807 0.6839; 0.1600 0.8741 0.6668; 0.6593 0.6695 0.6665; 0.2396 0.2323 0.5924; 0.7398 0.3089 0.5910; 0.2513 0.7258 0.5873; 0.7508 0.8148 0.5859; 0.2397 0.3219 0.5054; 0.2582 0.8227 0.5026; 0.7482 0.2091 0.5020; 0.7509 0.7056 0.4997; 0.2680 0.2119 0.4186; 0.2500 0.7103 0.4177; 0.7691 0.2872 0.4123; 0.7496 0.7878 0.4114; 0.2149 0.3116 0.3347; 0.3058 0.8118 0.3346; 0.7753 0.0940 0.3209; 0.7450 0.5935 0.3208"}}, "notes_on_the_results": {"doubts": ["Any faces with which it leaves its phase are passed over, so its faces needn't be those that it has at other thicknesses.", "The bare film that its change counts from is only metastable, 0.54 J/m² over one that has left the phase, in r²SCAN+rVV10.", "No barrier towards the lower film was calculated, so this one may only rest on a shoulder on the way there."]}, "run_times": ["a crystal's r²SCAN+rVV10 relaxation in VASP, with steps from PET-MAD, 10 runs (12 to 24 atoms): 274 to 1,537 s each on 16 vCPUs (AMD EPYC, Intel Xeon).", "a search of the faces with the learned potential PET-MAD, 5 runs (36 to 40 atoms): 125 to 454 s each on 16 vCPUs (AMD EPYC, Intel Xeon).", "a film's r²SCAN+rVV10 relaxation in VASP, with steps from PET-MAD, 7 runs (36 to 40 atoms): 524 to 1,263 s each on 16 vCPUs (AMD EPYC, Intel Xeon).", "relaxations with the learned potential PET-MAD, 6 runs (36 to 40 atoms): 38 to 82 s each on 8 vCPUs (AMD EPYC, Intel Xeon).", "a film's single points in VASP, in r²SCAN+rVV10, r²SCAN, PBEsol and the LDA, with Bader's charges by critic2, 2 runs (36 to 40 atoms): 605 to 705 s each on 16 vCPUs (AMD EPYC, Intel Xeon).", "a film's one-shot HSE06 single point in VASP, after one in r²SCAN+rVV10, 2 runs (36 to 40 atoms): 319 to 493 s each on 16 vCPUs (AMD EPYC, Intel Xeon).", "a film's HSE06 single point in VASP, after one in r²SCAN+rVV10, 2 runs (36 to 40 atoms): 2,732 to 3,065 s each on 32 vCPUs (AMD EPYC).", "a crystal's single points in VASP, in r²SCAN+rVV10, r²SCAN, PBEsol and the LDA, with Bader's charges by critic2 (12 atoms): 221 s on 8 vCPUs (AMD EPYC).", "a crystal's one-shot HSE06 single point in VASP, after one in r²SCAN+rVV10, 3 runs (12 atoms): 158 to 197 s each on 8 vCPUs (AMD EPYC).", "a crystal's HSE06 single point in VASP, after one in r²SCAN+rVV10 (12 atoms): 736 s on 16 vCPUs (AMD EPYC).", "a crystal's single points in VASP, in r²SCAN+rVV10, r²SCAN, PBEsol and the LDA, with Bader's charges by critic2, 2 runs (12 atoms): 155 to 179 s each on 16 vCPUs (AMD EPYC).", "a crystal's HSE06 single point in VASP, after one in r²SCAN+rVV10, 2 runs (12 atoms): 952 to 1,148 s each on 32 vCPUs (AMD EPYC).", "a crystal's r²SCAN+rVV10 relaxation in VASP, with steps from PET-MAD, 2 runs (12 atoms): 330 to 446 s each on 8 vCPUs (Intel Xeon).", "a molecule's r²SCAN+rVV10 relaxation in VASP, and its single points in the other functionals, 2 runs (2 to 3 atoms): 457 to 496 s each on 16 vCPUs (AMD EPYC)."]}